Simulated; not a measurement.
{"material": "amorphous Sb₁₀Si₇Te₈₃", "family": "chalcogenide glasses", "design": {"Ge": 0, "As": 0, "Sb": 10, "Si": 7, "Ga": 0, "chalcogens": {"Te": 100}}, "nominal_atomic_percent": {"Sb": 10, "Si": 7, "Te": 83.0}, "method": "One small cell of this glass, which a learned potential quenched from the melt. r²SCAN-D3 in the DFT code relaxed the atoms without spin, in a cell whose volume the potential had set, and HSE06 was run on the result. A gap lies between a cell's highest filled and lowest empty levels at Γ. The gap without tail states leaves about four orbitals per hundred atoms out of each band. The formation energy is from the elements' crystals, with no correction. The quench is many orders of magnitude faster than any real melt's, and the glass has no hydrogen or pores, so a deposited film may be denser or lighter. This composition may crystallise or unmix when it is really melted. In tests r²SCAN-D3 lowered the potential's resting cells by 20 to 75 meV/atom, so the potential's structures are approximate. No glass with Sb and without Ge was compared with measurements. In such selenides this potential has given Sb four Se at 2.72 Å, where measured Ge–Ga–Sb–Se glasses have three at 2.58 Å, so this network may be its artefact.", "check_against_measurements": "None of these values has been checked against measurements.", "atoms_in_the_cell": {"Sb": 8, "Si": 6, "Te": 67}, "shows_crystalline_order": false, "formation_energy_ev_per_atom": 0.068, "r2scan_gap_ev": 0.49, "r2scan_gap_without_tail_states_ev": 0.923, "hse06_gap_ev": 0.719, "hse06_gap_without_tail_states_ev": 1.216, "relaxation": {"converged": true, "steps": 37, "energy_change_ev": -5.333, "largest_force_left_ev_per_angstrom": 0.049}, "structure_from_the_learned_potential": {"cubic_cell_side_angstrom": 14.209, "positions_angstrom": {"Sb": [[13.744, 13.2, 0.227], [14.183, 4.18, 4.887], [5.377, 1.691, 9.381], [12.926, 3.106, 2.352], [14.046, 8.268, 8.43], [10.193, 9.428, 9.572], [2.948, 3.894, 1.596], [7.671, 11.771, 11.786]], "Si": [[4.829, 11.308, 4.244], [11.571, 6.094, 0.675], [10.624, 0.163, 1.276], [5.101, 13.085, 6.841], [11.976, 4.666, 7.931], [9.046, 2.789, 9.181]], "Te": [[11.249, 1.101, 3.517], [0.893, 0.305, 8.256], [5.876, 9.561, 12.155], [12.054, 2.454, 6.692], [10.834, 12.447, 5.553], [12.057, 1.279, 13.715], [2.415, 5.659, 4.002], [2.527, 3.235, 12.471], [2.88, 2.871, 8.768], [13.412, 0.763, 10.467], [8.232, 7.333, 4.206], [12.775, 10.879, 8.739], [2.354, 6.312, 11.421], [6.862, 11.64, 5.698], [10.376, 6.274, 6.836], [5.839, 1.26, 6.625], [9.9, 9.767, 5.068], [8.997, 0.835, 10.791], [7.769, 11.669, 1.501], [5.099, 12.351, 1.95], [11.832, 8.504, 1.381], [6.915, 4.104, 9.335], [12.164, 8.138, 5.616], [3.059, 12.704, 5.405], [3.738, 11.272, 12.743], [11.069, 13.689, 9.478], [0.185, 7.516, 2.357], [8.922, 8.59, 0.159], [6.952, 7.81, 7.594], [1.762, 11.967, 9.071], [5.79, 3.093, 13.021], [7.939, 7.49, 10.132], [3.679, 5.65, 9.063], [8.182, 0.331, 0.692], [4.313, 8.696, 8.379], [5.129, 0.173, 13.185], [9.268, 2.098, 6.768], [13.651, 11.909, 11.914], [9.796, 6.191, 13.07], [2.187, 8.827, 6.486], [4.343, 6.425, 0.871], [1.344, 1.262, 2.378], [1.894, 8.998, 10.485], [8.447, 3.026, 13.931], [2.43, 0.388, 12.514], [8.178, 11.477, 9.035], [1.69, 11.567, 2.19], [10.15, 10.435, 12.26], [10.686, 4.901, 2.687], [4.299, 8.854, 4.169], [10.905, 4.221, 10.169], [12.362, 7.322, 10.762], [13.579, 12.52, 5.454], [6.644, 8.677, 2.411], [6.498, 4.567, 3.782], [2.383, 9.603, 0.363], [14.149, 10.13, 4.021], [0.222, 5.188, 8.015], [4.606, 5.051, 5.759], [14.014, 5.492, 0.077], [5.895, 6.03, 12.884], [13.971, 3.655, 12.023], [5.102, 2.431, 2.669], [11.419, 11.981, 1.307], [4.577, 12.478, 9.262], [13.79, 9.117, 12.522], [1.46, 1.82, 5.083]]}}, "structure_relaxed_by_dft": {"cubic_cell_side_angstrom": 14.209, "positions_angstrom": {"Sb": [[13.847, 13.195, 0.254], [0.546, 3.512, 5.259], [5.652, 1.566, 9.416], [12.846, 3.168, 2.319], [14.164, 8.58, 8.535], [10.171, 9.719, 9.302], [2.792, 3.466, 1.869], [7.818, 11.849, 12.04]], "Si": [[5.085, 11.384, 3.875], [11.362, 6.182, 0.972], [10.448, 0.444, 1.259], [5.351, 13.326, 6.454], [11.954, 4.412, 7.55], [8.995, 2.905, 9.29]], "Te": [[11.033, 1.094, 3.658], [0.273, 0.29, 8.683], [5.935, 9.727, 11.67], [12.145, 2.04, 6.846], [10.845, 12.427, 6.296], [11.727, 2.171, 14.11], [2.498, 5.466, 4.15], [2.722, 2.99, 12.373], [2.949, 2.598, 9.132], [13.494, 0.512, 11.308], [8.599, 6.792, 4.971], [13.306, 11.198, 8.706], [1.924, 5.977, 11.195], [7.167, 12.19, 5.068], [9.964, 5.978, 7.32], [6.047, 1.556, 6.547], [9.966, 9.926, 5.593], [8.883, 1.323, 11.3], [7.826, 11.512, 0.985], [5.086, 11.972, 1.412], [11.457, 8.584, 1.739], [6.916, 4.306, 9.162], [12.272, 8.241, 6.014], [3.359, 12.876, 4.952], [3.588, 10.897, 12.708], [10.599, 13.687, 10.182], [14.079, 7.831, 2.648], [8.614, 8.323, 0.061], [6.829, 8.169, 6.938], [1.837, 12.219, 8.719], [6.074, 3.063, 12.946], [7.949, 7.947, 9.489], [3.501, 5.537, 8.738], [7.946, 0.564, 1.033], [4.177, 8.588, 8.64], [5.253, 14.157, 12.501], [9.218, 1.776, 7.007], [13.751, 11.766, 12.004], [9.972, 6.1, 13.098], [2.663, 9.121, 6.279], [4.698, 6.684, 0.207], [1.031, 1.413, 2.629], [2.156, 9.018, 10.718], [7.997, 3.501, 0.875], [2.483, 0.159, 12.411], [8.48, 12.139, 9.012], [1.408, 11.678, 1.876], [10.129, 10.178, 12.071], [10.289, 4.862, 2.866], [4.561, 8.911, 4.259], [11.045, 4.309, 9.936], [12.382, 7.585, 10.509], [12.673, 13.093, 4.329], [6.903, 7.083, 1.89], [6.39, 4.001, 3.418], [1.96, 9.34, 0.539], [14.043, 9.966, 4.642], [0.045, 5.355, 7.424], [4.714, 5.161, 5.709], [13.791, 5.532, 0.55], [5.977, 5.784, 12.143], [0.196, 3.663, 11.339], [4.757, 1.859, 2.971], [11.13, 12.293, 0.829], [4.817, 12.749, 8.841], [13.902, 8.793, 12.632], [2.564, 1.908, 6.332]]}}, "run_times": ["a learned potential's quench at 0.5 K/ps in LAMMPS, 4 melts to a run, 4 runs (400 atoms): 3,773 to 4,856 s each on 4 vCPUs (AMD EPYC, Intel Xeon).", "a learned potential's quench of 6 small cells in LAMMPS (81 atoms): 217 s on 4 vCPUs (AMD EPYC).", "r²SCAN-D3 relaxation, 6 runs (79 to 81 atoms): 189 to 1,057 s each on 16 vCPUs (AMD EPYC, Intel Xeon).", "r²SCAN-D3 single point, 6 runs (79 to 81 atoms): 9 to 27 s each on 16 vCPUs (AMD EPYC, Intel Xeon).", "HSE06 single point, 6 runs (79 to 81 atoms): 24 to 91 s each on 16 vCPUs (AMD EPYC, Intel Xeon)."]}